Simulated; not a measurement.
{"formula": "CdGaON", "space_group": "Pca2_1", "property": "Pockels effect", "method": {"name": "r²SCAN perturbation theory for χ⁽²⁾, the Raman tensors, the Born charges and the vibrations at Γ, in a clamped cell at 0 K and at low optical frequency", "program": "The DFT code, with our own scripts for combining those by Veithen, Gonze and Ghosez's formula", "known_error": "In our tests on three crystals whose gaps in r²SCAN are under 1.5 eV, CdSe's r was 0.9 times the measured one, GaAs's 1.4 times, and CuCl's had the wrong sign."}, "notes": ["r is in Voigt's notation, with x, y and z along a, b and c. Symmetry gives the entries that aren't listed, and all change sign in the inverted crystal.", "Each largest value is over all polarisations of the light and directions of the field. The field's sense, which isn't given, is the one that makes r positive, and its parts' signs follow that.", "A field E changes the refractive index n by −n³rE/2.", "The remaining notes are on the crystal's structure and ground state.", "The gap of an oxide of Zn, Cd, In or tetravalent Sn in r²SCAN is often half the real one."], "structure": {"cell": {"a": 5.803, "b": 6.92, "c": 5.347}, "sites": [["Cd", "4a", 0.0711, 0.1448, 0], ["Ga", "4a", 0.0909, 0.6051, 0.0097], ["O", "4a", 0.0479, 0.1516, 0.4268], ["N", "4a", 0.1042, 0.5937, 0.3694]], "relaxed_in": "r²SCAN", "starting_structure": "a calculated one from the Open Quantum Materials Database"}, "values": {"largest_r_pm_per_V": 3.73, "largest_n3r_pm_per_V": 50.8, "largest_n3r_over_the_permittivity_along_the_field_pm_per_V": 3.97, "of_the_largest_r": {"light_polarised": "along c", "field": "along c", "electrons_part_pm_per_V": 3.82, "ions_part_pm_per_V": -0.09, "clamped_permittivity_along_the_field": 12.8, "vibrations_that_give_most": [{"frequency_cm-1": 602, "part_pm_per_V": 1.51, "kinetic_energy": "86% on N and 12% on Ga"}, {"frequency_cm-1": 132, "part_pm_per_V": -0.68, "kinetic_energy": "63% on Cd and 29% on Ga"}, {"frequency_cm-1": 105, "part_pm_per_V": -0.44, "kinetic_energy": "60% on Cd and 33% on Ga"}]}, "r_pm_per_V": {"r33": 3.73, "r13": -1.47, "r42": 0.68, "r51": -0.63, "r23": 0.39}, "electrons_parts_pm_per_V": {"r33": 3.82, "r13": 0.29, "r42": 1.12, "r51": 0.29, "r23": 1.13}, "ions_parts_pm_per_V": {"r33": -0.09, "r13": -1.76, "r42": -0.44, "r51": -0.93, "r23": -0.74}, "refractive_indices_for_light_polarised": {"along a": 2.402, "along b": 2.375, "along c": 2.388}}, "ground_state": {"method": "r²SCAN", "program": "dft", "energy_above_hull_meV_per_atom": 51, "magnetic_order": "none"}, "notes_on_the_results": {"notes": ["The electrons' response keeps r²SCAN's own gap, which is about 0.9 eV on its k-mesh, though a mesh can miss the band edges. The cell is clamped, as above its acoustic resonances, so the part that a piezoelectric strain adds is left out.", "The product n³r is largest for about the same light and field as r.", "The ratio of n³r to the clamped permittivity along the field is largest for about the same light and field as r."]}, "run_times": {"this_property": ["r²SCAN DFPT Raman tensors and χ⁽²⁾ with their ground state (16 atoms, 80 k-points, 1,188-point k-mesh for the density and further k-points of its own for the field's response): 47 min on 16 vCPUs (Intel Xeon).", "r²SCAN DFPT Γ-point phonons, permittivity and Born charges with their ground state (16 atoms, 120 k-points, 1,188-point k-mesh for the density and further k-points of its own for the field's response): 8.2 min on 16 vCPUs (AMD EPYC).", "Together these used 15 vCPU-hours."]}}